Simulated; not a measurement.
{"formula": "Na2CaPd2O6", "space_group": "C2/m", "property": "electric field gradients and quadrupole couplings", "method": {"name": "r²SCAN", "program": "dft", "known_error": "In our tests on 74 crystals, 83 quadrupole couplings of various elements lay typically 10% from the measured ones, and within 25% four times in five, though small ones can be far off."}, "notes": ["The gradients are for atoms at rest. Vzz is the tensor's principal value of largest size. A coupling is the size of eQVzz/h, for the isotope's tabulated quadrupole moment Q (Stone, IAEA, INDC(NDS)-0833, 2021). A site's number counts its element's sites in the structure's order.", "The remaining notes are on the crystal's structure and ground state.", "In our tests on compounds of Rh, Ir, Pd, Pt or Au with oxygen or a halogen, the gap in r²SCAN was typically 30 to 50% narrower than HSE06's, which may itself be too wide."], "values": {"sites": {"Na": {"Vzz_1e21_V_per_m2": -1.19, "asymmetry": 0.67, "Vzz_axis": "at 38° to its shortest bond (to O)", "isotope": "23Na", "quadrupole_coupling_size_MHz": 2.99, "highest_NQR_line_MHz": 1.6}, "Ca": {"Vzz_1e21_V_per_m2": 3.62, "asymmetry": 0.06, "isotope": "43Ca", "quadrupole_coupling_size_MHz": 3.57, "highest_NQR_line_MHz": 0.765}, "Pd": {"Vzz_1e21_V_per_m2": null}, "O1": {"Vzz_1e21_V_per_m2": -14.5, "asymmetry": 0.38, "isotope": "17O", "quadrupole_coupling_size_MHz": 9.0, "highest_NQR_line_MHz": 2.63}, "O2": {"Vzz_1e21_V_per_m2": -14.4, "asymmetry": 0.43, "isotope": "17O", "quadrupole_coupling_size_MHz": 8.9, "highest_NQR_line_MHz": 2.58}}}, "structure": {"cell": {"a": 5.306, "b": 9.489, "c": 5.808, "beta": 108.82}, "sites": [["Na", "4g", 0, 0.1638, 0], ["Ca", "2c", 0, 0, 0.5], ["Pd", "4h", 0, 0.3353, 0.5], ["O", "4i", 0.2933, 0, 0.2944], ["O", "8j", 0.2467, 0.1862, 0.7003]], "relaxed_in": "r²SCAN", "starting_structure": "a calculated one from the Alexandria database"}, "ground_state": {"method": "r²SCAN", "program": "dft", "energy_above_hull_meV_per_atom": 44, "magnetic_order": "none"}, "notes_on_the_results": {"notes": ["In 10²¹ V/m², Vzz comes out as +2.1 (asymmetry 0.07) at Pd. That isn't given as a value, since it's what is left of large parts that cancel, on which our codes have disagreed."]}, "run_times": {"this_property": ["r²SCAN single point with electric field gradients (11 atoms, 294 k-points): 10 s on 4 vCPUs (AMD EPYC)."]}}